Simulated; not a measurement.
{"property": "binding energies and charge levels of a defect pair", "host": "β-Ga₂O₃", "formula": "Ga2O3", "space_group": "C2/m", "defect": "N on a site of O next to a vacancy of O", "symbol": "N_O–v_O", "method": "The defects' values and the gaps are calculated by DFT, and not measured. The main ones are the hybrid HSE06's, with PBE0's and r²SCAN's beside them where those were obtained. The program is the DFT code, a plane-wave PAW code, at 420 eV, with one mean-value k-point in each supercell. In every functional the cell is held at r²SCAN's lattice, and the host's sites and the distances between them are r²SCAN's. At each charge r²SCAN relaxed many starts in the small cell (sites, bonds made or broken, spins and random moves), and the best of those in the main cell. HSE06 then relaxed the best few at the charges that might be stable, with further starts where a carrier might settle on one atom. PBE0, whose gap is wider, relaxed HSE06's lowest states again. Charged cells have Kumagai and Oba's correction (Phys. Rev. B 89, 195205), by our own code, with the static permittivity. Band edges are the perfect crystal's in the same functional, a hybrid's from a coarse mesh plus r²SCAN's change to a fine one, and they aren't shifted to the measured gap. As a check of the size, r²SCAN's lowest structures were relaxed again in the large cell. There is no spin–orbit coupling, dispersion term or vibrational energy. Each run's spin is collinear and fixed. Open shells with no net spin were tried only on dangling bonds in a covalent crystal, or where some moments had turned over by themselves. Holes on separate anions were mostly tried only with parallel spins, so their net spin is undecided.", "known_error": "Against 60 measured levels of pairs, most of them in Si and none a deep one in an oxide, this method's HSE06 missed by 0.09 eV on average and by at most 0.42, so close levels or spins may be in the wrong order, and 14 of the 60 came out metastable or at or beyond a band's edge. Against 18 measured binding energies HSE06 missed by 0.21 eV on average and by at most 0.74, nearly always binding too strongly. Other functionals' values weren't checked against measurements. Levels in wide-gap oxides and nitrides are probably less sure, since they move with the share of exact exchange. The large cell moved about 95% of r²SCAN's levels and bindings by 0.09 eV or less, though it tends to move a layered host's further. Searching 61 defects again, with three times the random moves, found a lower state in HSE06 for 5 of them, by 0.2 to 0.5 eV, and at 7 of 183 stable charges.", "definitions": "The two parts are nearest neighbours of their kinds of site, and an interstitial lies beside its partner or on an atom beside it. A binding energy is the separate parts' energy less the pair's, so it's positive where they attract. At a fixed charge the parts share it in the cheapest way that their counted states allow, which may leave a hole (h⁺) or an electron (e⁻) to the crystal. At a given Fermi level each has its own stable charge, and electrons come and go at that level. A neutral defect is the lowest of its neutral state and its charged ones with their carriers given to the crystal, at the band's edge or self-trapped. Each charge has the lowest sites, shape and spin that were found for it, so a level may join states on unlike sites. Levels are thermodynamic. Stable charges, structures and unlabelled values are HSE06's. A level at or just beyond an edge is of a localised state, and may lie inside the real gap, above all where HSE06's is too narrow. Another functional's values are for the same charges, from its own valence band, and may lie outside its own gap. They're left out where no such state was obtained in it, or its lowest isn't counted. A state isn't counted if a carrier has over 30% of its weight spread on the far half of the atoms, so shallow, hydrogen-like levels are missing, and such a donor or acceptor shows as charged across the gap. Nor is one in which the host breaks down at an extreme charge, by joining its anions with more holes than the parts bring or by further atoms leaving their sites, though most that have a milder charge's shape do count, as do most pairs with v_O at +2. Such states weren't searched in full. A state's energy is its cell's less the perfect cell's, with its electrons exchanged at the valence band's top and no reservoir for its atoms. Its nearest atoms are in Å from its middle. An atom's moment is the spin in its share of the cell, which can be a neighbour's dangling bond's. A small v is a vacancy.", "notes_with_values_in_HSE06_unless_they_name_another_method": ["Some of these results are doubtful; see the notes after them."], "band_gap_eV": {"HSE06": 4.18, "PBE0": 4.9, "r2SCAN": 3.03}, "binding_energies": {"at_fixed_charge": [{"reaction": "N_O(+1) + v_O(+2) → N_O–v_O(+3)", "binding_eV": {"HSE06": -0.47, "PBE0": -0.47, "r2SCAN": -0.44, "r2SCAN_in_the_large_cell": -0.44}}, {"reaction": "N_O(0) + v_O(+2) → N_O–v_O(+2)", "binding_eV": {"HSE06": 0.11, "PBE0": 0.11, "r2SCAN": 0.12, "r2SCAN_in_the_large_cell": 0.14}}, {"reaction": "N_O(-1) + v_O(+2) → N_O–v_O(+1)", "binding_eV": {"HSE06": 1.17, "PBE0": 1.17, "r2SCAN": 1.17, "r2SCAN_in_the_large_cell": 1.2}}, {"reaction": "N_O(-1) + v_O(0) → N_O–v_O(-1)", "binding_eV": {"HSE06": 0.28, "PBE0": 0.28, "r2SCAN": 0.27, "r2SCAN_in_the_large_cell": 0.28}}], "by_fermi_level_in_HSE06": [{"fermi_level": "the host's own trapped hole's", "reaction": "N_O(+4) + v_O(+2) + 3 e⁻ → N_O–v_O(+3)", "doubt": "Undecided, since in HSE06 it would move by +0.4 eV with the rearranged states that aren't counted.", "binding_eV": {"HSE06": -2.92}}, {"fermi_level": "mid-gap", "reaction": "N_O(0) + v_O(+2) + e⁻ → N_O–v_O(+1)", "binding_eV": {"HSE06": 0.78}}, {"fermi_level": "the conduction band's bottom", "reaction": "N_O(-1) + v_O(0) → N_O–v_O(-1)", "binding_eV": {"HSE06": 0.28}}], "between_neutral_defects_in_HSE06": {"binding_eV": {"HSE06": 0.67}, "with_their_carriers_in_the_crystal": []}}, "stable_charges_in_HSE06": [3, 2, 1, -1], "charge_transition_levels": [{"transition": "(+3/+2)", "above_valence_band_eV": {"HSE06": 1.03, "PBE0": 1.41, "r2SCAN": -0.02, "r2SCAN_in_the_large_cell": -0.02}, "below_conduction_band_in_HSE06_eV": 3.16}, {"transition": "(+2/+1)", "above_valence_band_eV": {"HSE06": 1.42, "PBE0": 1.82, "r2SCAN": 0.67, "r2SCAN_in_the_large_cell": 0.67}, "below_conduction_band_in_HSE06_eV": 2.76}, {"transition": "(+1/-1)", "above_valence_band_eV": {"HSE06": 3.2, "PBE0": 3.58, "r2SCAN": 2.25, "r2SCAN_in_the_large_cell": 2.25}, "below_conduction_band_in_HSE06_eV": 0.98}], "levels_of_metastable_charges_between": [{"transition": "(+1/0)", "above_valence_band_eV": {"HSE06": 3.53, "r2SCAN": 2.5}, "below_conduction_band_in_HSE06_eV": 0.65}, {"transition": "(0/-1)", "above_valence_band_eV": {"HSE06": 2.87, "r2SCAN": 1.99}, "below_conduction_band_in_HSE06_eV": 1.32}], "parts_alone": {"N_O": {"stable_charges_in_HSE06": [4, 2, 1, 0, -1], "charge_transition_levels": [{"transition": "(+4/+2)", "above_valence_band_eV": {"HSE06": 0.97, "PBE0": 1.35, "r2SCAN": 0.0, "r2SCAN_in_the_large_cell": 0.0}, "below_conduction_band_in_HSE06_eV": 3.21}, {"transition": "(+2/+1)", "above_valence_band_eV": {"HSE06": 1.22, "PBE0": 1.61, "r2SCAN": 0.31, "r2SCAN_in_the_large_cell": 0.31}, "below_conduction_band_in_HSE06_eV": 2.96}, {"transition": "(+1/0)", "above_valence_band_eV": {"HSE06": 1.61, "PBE0": 1.99, "r2SCAN": 0.55, "r2SCAN_in_the_large_cell": 0.57}, "below_conduction_band_in_HSE06_eV": 2.58}, {"transition": "(0/-1)", "above_valence_band_eV": {"HSE06": 2.48, "PBE0": 2.87, "r2SCAN": 1.72, "r2SCAN_in_the_large_cell": 1.73}, "below_conduction_band_in_HSE06_eV": 1.71}], "levels_of_metastable_charges_between": [{"transition": "(+4/+3)", "above_valence_band_eV": {"HSE06": 1.07, "PBE0": 1.46, "r2SCAN": 0.09, "r2SCAN_in_the_large_cell": 0.08}, "below_conduction_band_in_HSE06_eV": 3.11}, {"transition": "(+3/+2)", "above_valence_band_eV": {"HSE06": 0.87, "PBE0": 1.25, "r2SCAN": -0.08, "r2SCAN_in_the_large_cell": -0.08}, "below_conduction_band_in_HSE06_eV": 3.31}]}, "v_O": {"stable_charges_in_HSE06": [2, 0], "charge_transition_levels": [{"transition": "(+2/0)", "above_valence_band_eV": {"HSE06": 2.75, "PBE0": 3.14, "r2SCAN": 1.8, "r2SCAN_in_the_large_cell": 1.79}, "below_conduction_band_in_HSE06_eV": 1.43}], "levels_of_metastable_charges_between": [{"transition": "(+2/+1)", "above_valence_band_eV": {"HSE06": 3.31, "PBE0": 3.69, "r2SCAN": 2.27, "r2SCAN_in_the_large_cell": 2.26}, "below_conduction_band_in_HSE06_eV": 0.88}, {"transition": "(+1/0)", "above_valence_band_eV": {"HSE06": 2.2, "PBE0": 2.58, "r2SCAN": 1.32, "r2SCAN_in_the_large_cell": 1.31}, "below_conduction_band_in_HSE06_eV": 1.98}]}}, "states": [{"method": "HSE06", "charge": 3, "stable_for_fermi_levels_eV": [0.0, 1.03], "net_spin_μB": 0, "structure": "One N lies 0.66 Å from a 3-fold site of O, with 1 O at 1.50 Å and 3 Ga at 1.97 to 2.03 Å. A 4-fold site of O is empty, 2.50 Å from the N. Of the host's other atoms, these have drawn together: O–Ga from 3.30 to 1.94 Å and Ga–Ga from 3.62 to 2.87 Å.", "energy_eV": {"HSE06": 747.446}, "of_which_Kumagai_Oba_correction_eV": 1.147, "nearest_atoms": ["N -0.86 -0.72 -0.54", "O -1.20 -0.78 0.93", "Ga -1.84 0.77 -1.38", "Ga 1.11 -0.93 -0.94", "Ga -1.82 -2.30 -1.39", "Ga 2.97 0.73 1.29", "Ga 1.04 2.41 -1.02", "O 1.23 0.71 -1.93", "O 2.82 2.14 -0.18", "O 2.88 -0.70 -0.18", "O 0.98 -2.37 0.53", "Ga -1.28 0.73 2.24"], "next_state_found": {"method": "HSE06", "higher_by_eV": {"HSE06": 0.2}, "net_spin_μB": 0, "structure": "One N lies 0.61 Å from a 3-fold site of O, with 1 O at 1.50 Å and 3 Ga at 1.94 to 2.08 Å. A 4-fold site of O is empty, 2.72 Å from the N. Of the host's other atoms, these have drawn together: Ga–O from 3.30 to 2.03 Å."}}, {"method": "HSE06", "charge": 2, "stable_for_fermi_levels_eV": [1.03, 1.42], "net_spin_μB": 1, "structure": "One N lies on a 3-fold site of O, with 3 Ga at 1.89 to 1.93 Å. A 4-fold site of O is empty, 2.80 Å from the N. Of the host's other atoms, these have drawn together: O–Ga from 3.30 to 2.03 Å and Ga–Ga from 3.62 to 2.79 Å. Its largest moments, in μB, are 0.87 on N.", "energy_eV": {"HSE06": 748.471}, "of_which_Kumagai_Oba_correction_eV": 0.454, "nearest_atoms": ["N -0.84 -0.75 -0.83", "Ga -1.87 0.79 -1.16", "Ga -1.87 -2.31 -1.18", "Ga 1.09 -0.91 -0.72", "Ga 2.94 0.76 1.57", "Ga 1.03 2.44 -0.74", "O 2.81 2.19 0.12", "O 1.32 0.78 -1.67", "O 2.83 -0.67 0.11", "O -1.46 -0.78 1.66", "Ga -1.35 0.75 2.64"], "next_state_found": {"method": "HSE06", "higher_by_eV": {"HSE06": 0.17}, "net_spin_μB": 1, "structure": "One N lies on a 3-fold site of O, with 3 Ga at 1.89 to 1.91 Å. A 3-fold site of O is empty, 2.79 Å from the N. Of the host's other atoms, these have drawn together: Ga–Ga from 3.61 to 2.76 Å. Its largest moments, in μB, are 0.88 on N."}}, {"method": "HSE06", "charge": 1, "stable_for_fermi_levels_eV": [1.42, 3.2], "net_spin_μB": 0, "structure": "One Ga lies between the sites, with 4 O at 1.79 to 2.04 Å. One N lies on a 4-fold site of O, with 4 Ga at 1.90 to 2.02 Å. A 4-fold site of Ga is empty, 1.01 Å from the Ga and 4.06 Å from the N. A 4-fold site of O is empty, 2.86 Å from the Ga and 2.49 Å from the N. The two empty sites are 1.87 Å apart. Those two atoms are 5.01 Å apart.", "energy_eV": {"HSE06": 749.892}, "of_which_Kumagai_Oba_correction_eV": 0.08, "nearest_atoms": ["Ga -1.79 -0.35 1.21", "N 2.33 1.07 -1.27", "O -0.57 -0.35 2.52", "O -1.92 1.20 0.30", "O -1.92 -1.89 0.29", "Ga 3.72 1.14 -2.55", "Ga 0.65 1.28 -2.17", "Ga 2.47 -0.28 0.11", "Ga 2.26 2.62 0.03", "O -3.83 -0.35 1.26", "Ga 0.63 -2.05 -2.21", "O 0.83 -0.40 -3.16", "O 1.89 1.14 1.29", "O 2.40 -1.89 -1.38", "O 0.36 2.76 -0.64"], "next_state_found": {"method": "HSE06", "higher_by_eV": {"HSE06": 0.04}, "net_spin_μB": 0, "structure": "One Ga lies between the sites, with 3 O at 1.80 to 1.81 Å. One N lies on a 4-fold site of O, with 4 Ga at 1.91 to 1.99 Å. A 4-fold site of Ga is empty, 1.06 Å from the Ga and 4.18 Å from the N. A 3-fold site of O is empty, 2.89 Å from the Ga and 2.45 Å from the N. The two empty sites are 1.83 Å apart. Those two atoms are 5.18 Å apart."}}, {"method": "HSE06", "charge": 0, "stable_for_fermi_levels_eV": null, "net_spin_μB": 1, "structure": "One N lies on a 4-fold site of O, with 4 Ga at 1.91 to 1.98 Å. A 3-fold site of O is empty, 2.46 Å from the N. Its largest moments, in μB, are 0.50 on Ga.", "energy_eV": {"HSE06": 753.424}, "of_which_Kumagai_Oba_correction_eV": 0}, {"method": "HSE06", "charge": -1, "stable_for_fermi_levels_eV": [3.2, 4.18], "net_spin_μB": 0, "structure": "One N lies on a 4-fold site of O, with 4 Ga at 1.86 to 1.98 Å. A 3-fold site of O is empty, 2.86 Å from the N. Of the host's other atoms, these have drawn together: Ga–Ga from 3.04 to 2.51 Å.", "energy_eV": {"HSE06": 756.292}, "of_which_Kumagai_Oba_correction_eV": 0.181, "nearest_atoms": ["N 0.89 -0.74 0.84", "Ga -1.83 1.99 -1.11", "Ga -1.83 -0.52 -1.12", "Ga -0.45 -0.77 2.13", "Ga 1.21 0.68 -0.45", "Ga 2.69 -0.79 1.62", "Ga 0.98 -2.22 -0.47", "O 1.41 -0.76 -1.74", "O 2.94 -2.36 0.18"], "next_state_found": {"method": "HSE06", "higher_by_eV": {"HSE06": 0.44}, "net_spin_μB": 0, "structure": "One N lies on a 4-fold site of O, with 4 Ga at 1.89 to 1.96 Å. A 3-fold site of O is empty, 2.48 Å from the N."}}], "search": {"charges_tried": [-3, -2, -1, 0, 1, 2, 3, 4, 5, 6, 7], "r2SCAN_relaxations_in_the_small_cell": 844, "r2SCAN_relaxations_in_the_main_cell": 80, "HSE06_relaxations": 34}, "host_crystal": {"lattice": "relaxed in r²SCAN", "primitive_cell_Å": ["0.0000 3.0389 0.0000", "-1.3883 0.0000 5.6397", "6.1273 -1.5195 0.0024"], "atoms_Å": ["Ga 0.7000 0.0000 1.6630", "Ga 4.0390 1.5195 3.9792", "Ga 3.9246 0.0000 1.0480", "Ga 0.8144 1.5195 4.5941", "O 1.1667 0.0000 3.4363", "O 3.5723 1.5195 2.2059", "O 2.0360 0.0000 0.3591", "O 2.7030 1.5195 5.2830", "O 5.0319 0.0000 4.2674", "O -0.2929 1.5195 1.3748"], "static_permittivity_in_r2SCAN_xx_yy_zz": [10.2, 10.4, 12.2], "supercells": {"small": {"atoms": 80, "nearest_image_Å": 9.5}, "main": {"atoms": 170, "nearest_image_Å": 12.6, "matrix": [[-2, -2, -1], [-4, 1, 0], [1, -1, -2]], "k_point": [0.23, -0.188, -0.083]}, "large": {"atoms": 340, "nearest_image_Å": 16.3}}}, "notes_on_the_results": {"notes_with_values_in_HSE06_unless_they_name_another_method": ["N_O–v_O(+4) has a state in which atoms of the host have joined or left their sites, which isn't counted, whether the host or a guest holds the further holes. It would lie under the less positive charges for a Fermi level below 0.66 eV.", "N_O–v_O(+5) has a state in which atoms of the host have joined or left their sites, which isn't counted, whether the host or a guest holds the further holes. It would lie under the less positive charges for a Fermi level below 0.56 eV.", "N_O–v_O(+6) has a state in which atoms of the host have joined or left their sites, which isn't counted, whether the host or a guest holds the further holes. It would lie under the less positive charges for a Fermi level below 0.67 eV.", "N_O–v_O(+7) has a state in which atoms of the host have joined or left their sites, which isn't counted, whether the host or a guest holds the further holes. It would lie under the less positive charges for a Fermi level below 0.54 eV.", "N_O(+5) has a state in which atoms of the host have joined or left their sites, which isn't counted, whether the host or a guest holds the further holes. It would lie under the less positive charges for a Fermi level below 1.03 eV.", "In HSE06 the host traps a hole by itself, 0.24 eV from the band's edge, so a further one that a defect holds no more than 0.05 eV deeper isn't counted."]}, "run_times": ["search of many r²SCAN relaxations, four at a time, in the small cell, 15 runs (79 to 80 atoms): 791 to 3,943 s each on 16 vCPUs (AMD EPYC).", "r²SCAN relaxation, in the main cell, 81 runs: 52 to 674 s each on 8 vCPUs (AMD EPYC, Intel Xeon).", "HSE06 band edges, in the primitive cell (10 atoms): 16 s on 32 vCPUs (AMD EPYC).", "r²SCAN band edges, in the primitive cell, 2 runs (10 atoms): 4 to 44 s each on 32 vCPUs (AMD EPYC).", "HSE06 relaxation, in the main cell, 35 runs: 6 to 40 s each on one H100.", "r²SCAN relaxation, in the large cell: 58 s on 32 vCPUs (AMD EPYC).", "r²SCAN relaxation, in the large cell, 6 runs: 6 to 13 s each on one H100.", "PBE0 relaxation, in the main cell, 7 runs: 6 to 9 s each on one H100.", "PBE0 band edges, in the primitive cell (10 atoms): 13 s on 32 vCPUs (AMD EPYC)."]}